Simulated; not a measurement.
{"formula": "SrLa2ThN4", "space_group": "Fmm2", "property": "refractive index and optical absorption", "method": {"name": "r²SCAN by independent particles, moved to HSE06's gap, without excitons, local fields, phonons or spin–orbit coupling", "program": "dft", "known_error": "In our tests on 54 crystals with direct gaps over 1.2 eV, it missed the refractive index measured below the gap by 3% on average, while Abbe numbers were about a quarter too high, and absorption near the edge was often only half the measured."}, "notes": ["r²SCAN misplaces the f levels of La, so the transitions from or to them are unreliable.", "The onsets share the error of HSE06's gap. In our tests on 150 semiconductors to which it gave 1 to 4 eV, HSE06 missed the measured gap by 0.3 eV on average, and was up to about 1 eV too narrow in ionic ones.", "Coordinates of k are in the reciprocal axes of the conventional cell.", "The remaining notes are on the crystal's structure and ground state.", "With spin–orbit coupling a gap in r²SCAN is usually too narrow, so it needn't be nearer the real one than the gap without."], "caution": "Some of these results are doubtful; see the notes after them.", "structure": {"cell": {"a": 7.476, "b": 10.611, "c": 7.463}, "sites": [["Sr", "4a", 0, 0, 0], ["La", "8b", 0.25, 0.25, 0.2467], ["Th", "4a", 0, 0, 0.4914], ["N", "8c", 0, 0.2265, 0.5168], ["N", "8d", 0.2364, 0, 0.2706]], "relaxed_in": "r²SCAN", "starting_structure": "a calculated one, made by putting other elements into a structure from the Materials Project or the Crystallography Open Database and relaxing it with the learned potential PET-OMat"}, "values": {"refractive_index_at_long_wavelengths": 2.66, "electronic_permittivity": 7.07, "refractive_index_at_589_nm": 3.13, "refractive_index_at_589_nm_by_polarisation": {"along a": 3.19, "along b": 3.14, "along c": 3.07}, "birefringence_at_long_wavelengths": 0.07, "birefringence_at_589_nm": 0.122, "abbe_number": null, "onset_of_direct_absorption_at_1_per_μm_eV": 1.86, "onset_above_band_gap_eV": 0.3, "onset_of_direct_absorption_at_10_per_μm_eV": 2.38, "direct_absorption_at_589_nm_per_μm": 5.1, "efficiency_of_an_ideal_solar_cell_0.5_μm_thick_by_direct_absorption_percent": 22.3}, "ground_state": {"method": "r²SCAN", "program": "dft", "energy_above_hull_meV_per_atom": 22, "magnetic_order": "none"}, "notes_on_the_results": {"notes": ["Every transition is moved up by 0.63 eV, which makes the least direct gap 1.56 eV, as in HSE06. That is also its band gap.", "The transition across r²SCAN's least direct gap, at the zone-boundary point k = (0, 1, 0), is weak: its Kane energy 2|p|²/m is 0.05 eV, as a mean over polarisations (0.00 along a, 0.14 along b and 0.00 along c). That is summed over the 2 transitions within about 0.03 eV of the lowest. The first transition at that point whose mean Kane energy is 1 eV or more lies 1.93 eV higher.", "Some polarisation reaches 1 per μm at 1.84 eV, and at 1.93 eV all of them do, a spread of 0.09 eV. By axis, it is first reached at 1.84 eV along a, 1.85 eV along b and 1.93 eV along c.", "Up to 9 eV, the mean ε₂, smoothed by 0.1 eV, has a peak of 7.8 at 6.4 eV.", "Light of 589 nm lies above the direct gap, so the index there is the real part of a complex one, which we haven't tested and which can change fast with the wavelength. The mean index rises by 0.0504 from 656 to 486 nm, for an Abbe number of 42.3, which doesn't count, since the crystal absorbs at or near those wavelengths.", "Sunlight (AM1.5G) offers 26.7 mA/cm² above the band gap of 1.56 eV, of which a film 500 nm thick on a mirror, with no reflection at its front, absorbs 19.3. With only the radiative loss of a perfect absorber with that gap, a film's efficiency would be 22.3%.", "Spin–orbit coupling, which is left out, narrows the least direct gap by 0.29 eV, and may move the onsets by as much. The absorption at 589 nm could then be much stronger.", "The remaining notes are on the crystal's structure and ground state.", "At its size, the gap in r²SCAN is typically 20 to 40% too narrow, by our tests, and can be under half the real one."]}, "run_times": {"this_property": ["HSE06 single point with band energies (8 atoms, 5×5×5 k-mesh, bands at 2 k-points): 33 s on 16 vCPUs (Intel Xeon).", "r²SCAN single point with independent-particle optics (8 atoms, 245 k-points, 103 bands, k·p interpolation between the k-points): 1.8 min on 4 vCPUs (Intel Xeon).", "r²SCAN single point with independent-particle optics (8 atoms, 245 k-points, 1 k-point for the optics, 53 empty bands): 16 s on 4 vCPUs (AMD EPYC).", "Together these used 17 vCPU-minutes."]}}